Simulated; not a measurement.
{"formula": "Cs3PbCo2F9", "space_group": "P-3m1", "property": "relaxed structure and formation energy", "method": {"name": "r²SCAN+U (U = 2.3 eV on Co)", "program": "dft", "known_error": "On oxides and halides with a U in our tests, it missed measured formation enthalpies by 0.03 eV per atom and volumes by 1% on average. Its competing phases and elements may have used any of our builds. Put on one zero, their energies agreed within 0.13 meV per atom in nine of ten, but about one magnetic run in fifty ended in another state."}, "notes": ["A learned potential took the relaxation's first steps, and DFT finished it. No distortion of lower symmetry was looked for, except any that an order of spins or orbitals brings, so the crystal may be unstable against one.", "The values with spin–orbit coupling rest on a further run, with no atom moved and the spins started along c. All the others leave it out. In our tests on four compounds of Pb, formation energies lay 0.12 eV per atom below measured enthalpies on average without the coupling, and 0.03 below with it.", "The hull is built from a list of measured and predicted phases of these elements, in the same method. Most of those were relaxed by a learned potential and then loosely by DFT, which in a few left the potential's cell as it was.", "The energies of the metals with a U, and of O₂, F₂ and Cl₂, each have a shift that is fitted to measured formation enthalpies.", "In our tests on fluorides of Cr and Co, the method favoured the metal's higher valence by about 0.2 eV per metal atom, which bears on the energy above the hull.", "A label such as Cs1 counts that element's sites, in the structure's order.", "The formation energy is relative to bcc Cs, fcc Pb, Co's fitted energy and F₂'s fitted energy.", "Our list of phases has no other structure of this formula, so none was compared.", "In our tests on five chlorides and bromides, the gap in r²SCAN with a U was up to 1.5 eV too narrow. We have tested no fluoride, whose gap may be several eV too narrow.", "r²SCAN+U can choose the wrong magnetic order, or give one to a crystal that really has none."], "caution": "Some of these results are doubtful; see the notes after them.", "structure": {"cell": {"a": 6.223, "c": 7.673}, "sites": [["Cs", "1a", 0, 0, 0], ["Cs", "2d", "1/3", "2/3", 0.3269], ["Pb", "1b", 0, 0, 0.5], ["Co", "2d", "1/3", "2/3", 0.851], ["F", "3e", 0.5, 0, 0], ["F", "6i", 0.1808, 0.8192, 0.691]], "relaxed_in": "r²SCAN+U (U = 2.3 eV on Co)", "before_relaxation": {"source": "a calculated one from the Alexandria database", "space_group": "P-3m1", "cell": {"a": 6.302, "c": 7.786}, "sites": [["Cs", "1a", 0, 0, 0], ["Cs", "2d", "1/3", "2/3", 0.3242], ["Pb", "1b", 0, 0, 0.5], ["Co", "2d", "1/3", "2/3", 0.8488], ["F", "3e", 0.5, 0, 0], ["F", "6i", 0.1806, 0.8194, 0.6902]]}}, "values": {"formation_energy_eV_per_atom": -2.669, "energy_above_hull_meV_per_atom": 10, "band_gap_eV": 3.98, "gap_is_direct": false, "least_direct_gap_eV": 4.02, "density_g_per_cm3": 5.77, "volume_Å3_per_atom": 17.16, "magnetic_order": "antiferromagnetic", "kind_of_order_is_decided_in_this_method": true, "net_moment_μB_per_formula_unit": 0.0, "formation_energy_with_spin_orbit_eV_per_atom": -2.645, "band_gap_with_spin_orbit_eV": 3.93, "dimensions_of_bonding": 3, "is_polar": false, "nearest_neighbours_Å": {"Co–F": 2.05, "Pb–F": 2.44, "Cs–F": 3.07}, "neighbours": {"Cs1": "12 F (6 at 3.07 and 6 at 3.11 Å) [CsF₁₂ cuboctahedron]", "Cs2": "12 F (3 at 3.09, 6 at 3.12 and 3 at 3.24 Å) [CsF₁₂ cuboctahedron]", "Pb": "6 F at 2.44 Å [PbF₆ octahedron]", "Co": "6 F (3 at 2.05 and 3 at 2.13 Å) [CoF₆ octahedron]", "F1": "2 Co at 2.13 Å (180° apart) and 4 Cs (2 at 3.09 and 2 at 3.11 Å)", "F2": "1 Co at 2.05 Å, 1 Pb at 2.44 Å (Co–F–Pb 180°) and 4 Cs (1 at 3.07, 2 at 3.12 and 1 at 3.24 Å)"}, "shortest_distances_of_other_pairs_Å": {"Cs–Co": 3.65, "Cs–Pb": 3.83}, "lowest_mixture_of_other_formulas": [{"formula": "Cs4Co3F10", "space_group": "Cmce", "share_of_atoms": 0.453, "formation_energy_eV_per_atom": -2.691, "structure_is_from": "the Materials Project"}, {"formula": "Cs7Co4F15", "space_group": "P2_1/c", "share_of_atoms": 0.347, "formation_energy_eV_per_atom": -2.726, "structure_is_from": "the Materials Project"}, {"formula": "PbF2", "space_group": "Fm-3m", "share_of_atoms": 0.2, "formation_energy_eV_per_atom": -2.571, "structure_is_from": "the Materials Project"}], "energy_above_that_mixture_meV_per_atom": 10}, "notes_on_the_results": {"notes": ["Through its 6 F, Pb shares corners with 6 Co. Through its 6 F, Co shares corners with 3 Pb and 3 Co (Co–F–Co 180°). That count leaves out Cs.", "Occupations of the d shells' natural orbitals, out of 1 for each spin, with U = 2.3 eV on Co: Co, majority 1.00 × 3, 0.99 × 2 and minority 1.00 × 2, 0.08 × 2, 0.03.", "The electrons with a U may settle in several states, and this is the lowest that a search found in this cell.", "The band gap is indirect, from H to Γ. The least direct gap lies at H."]}, "run_times": {"relaxation_and_ground_state": ["The learned potential PET-OMat, first guess at the structure, which DFT may not use (15 atoms): 6 s on 4 vCPUs (AMD EPYC).", "r²SCAN+U single point, 2 runs (15 atoms, 36 k-points, spin-polarised): 35 to 41 s each on 4 vCPUs (Intel Xeon).", "r²SCAN+U search for the lowest filling of the orbitals, 3 runs (15 atoms, spin-polarised, light settings): from 30 s (18 k-points) to 11 min (16 k-points) on 4 vCPUs (Intel Xeon), summing to 18 min.", "r²SCAN+U single point, 15 runs: from 8 s (15 atoms, 36 k-points, light settings) to 64 s (15 atoms, 36 k-points, spin-polarised) on 4 vCPUs (Intel Xeon), summing to 7.3 min.", "r²SCAN+U single point, 4 runs (30 atoms, spin-polarised, light settings): from 5 s (18 k-points) to 7 s (32 k-points) on 16 vCPUs (AMD EPYC), summing to 23 s.", "r²SCAN+U relaxation, 3 runs (15 atoms, spin-polarised): from 7 s (36 k-points, 6 steps) to 49 s (144 k-points, 2 steps) on 16 vCPUs, summing to 89 s.", "r²SCAN+U single point with band energies, 2 runs (15 atoms, 144 k-points, spin-polarised): 24 s (bands at 39 k-points) and 25 s (bands at 7 k-points) on 16 vCPUs (Intel Xeon).", "r²SCAN+U single point with band energies (15 atoms, 36 k-points, bands at 11 k-points, spin-polarised): 35 s on 4 vCPUs (Intel Xeon).", "r²SCAN+U+SOC single point with band energies (15 atoms, 36 k-points, bands at 11 k-points): 19 s on 16 vCPUs (Intel Xeon).", "Together these used 2.6 vCPU-hours."]}}